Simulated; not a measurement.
{"formula": "NaPbYF6", "space_group": "P4_2nm", "property": "relaxed structure and formation energy", "method": {"name": "r²SCAN", "program": "dft", "known_error": "On oxides and halides in our tests, it missed measured formation enthalpies by 0.07 eV per atom and volumes by 1% on average. Its competing phases and elements may have used any of our builds. Put on one zero, their energies agreed within 0.13 meV per atom in nine of ten, but about one magnetic run in fifty ended in another state."}, "notes": ["A learned potential took the relaxation's first steps, and DFT finished it. No distortion of lower symmetry was looked for, except any that an order of spins or orbitals brings, so the crystal may be unstable against one.", "The values with spin–orbit coupling rest on a further run, with no atom moved. All the others leave it out. In our tests on four compounds of Pb, formation energies lay 0.12 eV per atom below measured enthalpies on average without the coupling, and 0.03 below with it.", "The hull is built from a list of measured and predicted phases of these elements, in the same method. Most of those were relaxed by a learned potential and then loosely by DFT, which in a few left the potential's cell as it was.", "In our tests the cohesive energies of 22 transition metals missed by 0.4 eV per atom on average, and a compound carries its elements' errors in proportion.", "Without spin–orbit coupling, which lowers free atoms of Tl, Pb, Bi and Po, the cohesive energy is too high.", "A label such as F1 counts that element's sites, in the structure's order.", "The formation energy is relative to bcc Na, fcc Pb, hcp Y (ferromagnetic in r²SCAN, unlike the real metal; the moments lower that metal by about 40 meV per Y atom) and F₂ molecules.", "Our list of phases has no other structure of this formula, so none was compared.", "The gap of a halide in r²SCAN is typically 25 to 35% too narrow, by our tests.", "With spin–orbit coupling a gap in r²SCAN is usually too narrow, so it needn't be nearer the real one than the gap without."], "values": {"formation_energy_eV_per_atom": -3.428, "energy_above_hull_meV_per_atom": 98, "cohesive_energy_eV_per_atom": 4.9, "band_gap_eV": 5.67, "gap_is_direct": true, "least_direct_gap_eV": 5.67, "density_g_per_cm3": 4.65, "volume_Å3_per_atom": 17.19, "magnetic_order": "none", "formation_energy_with_spin_orbit_eV_per_atom": -3.386, "band_gap_with_spin_orbit_eV": 5.11, "least_direct_gap_with_spin_orbit_eV": 5.11, "dimensions_of_bonding": 3, "is_polar": true, "nearest_neighbours_Å": {"Y–F": 2.17, "Na–F": 2.3, "Pb–F": 2.41}, "neighbours": {"Na": "6 F (2 at 2.30, 2 at 2.37 and 2 at 2.38 Å) [NaF₆ octahedron, angles 69 to 104°]", "Pb": "6 F (2 at 2.41, 2 at 2.42 and 2 at 2.53 Å) [PbF₆ octahedron, angles 71 to 104°]", "Y": "6 F (2 at 2.17 and 4 at 2.19 Å) [YF₆ octahedron, angles 76 to 99°]", "F1": "1 Y at 2.19 Å, 1 Na at 2.38 Å and 1 Pb at 2.41 Å", "F2": "1 Y at 2.17 Å, 1 Na at 2.30 Å and 1 Pb at 2.53 Å", "F3": "1 Y at 2.19 Å, 1 Na at 2.37 Å and 1 Pb at 2.42 Å"}, "shortest_distances_of_other_pairs_Å": {"Na–Pb": 3.63, "Pb–Y": 3.66, "Na–Y": 3.68}, "lowest_mixture_of_other_formulas": [{"formula": "NaYF4", "space_group": "P3", "share_of_atoms": 0.667, "formation_energy_eV_per_atom": -4.011, "structure_is_from": "the Materials Project"}, {"formula": "PbF2", "space_group": "Fm-3m", "share_of_atoms": 0.333, "formation_energy_eV_per_atom": -2.557, "structure_is_from": "the Materials Project"}], "energy_above_that_mixture_meV_per_atom": 98}, "structure": {"cell": {"a": 5.311, "c": 10.969}, "sites": [["Na", "2a", 0, 0, 0], ["Pb", "2a", 0, 0, 0.3312], ["Y", "2a", 0, 0, 0.6645], ["F", "4c", 0.1796, 0.1796, 0.8216], ["F", "4c", 0.1955, 0.1955, 0.5188], ["F", "4c", 0.2082, 0.2082, 0.1624]], "relaxed_in": "r²SCAN", "before_relaxation": {"source": "a calculated one from the Alexandria database", "space_group": "P4_2nm", "cell": {"a": 5.401, "c": 11.081}, "sites": [["Na", "2a", 0, 0, 0], ["Pb", "2a", 0, 0, 0.3308], ["Y", "2a", 0, 0, 0.6645], ["F", "4c", 0.1809, 0.1809, 0.8204], ["F", "4c", 0.1933, 0.1933, 0.5178], ["F", "4c", 0.2101, 0.2101, 0.1634]]}}, "notes_on_the_results": {"notes": ["Through its 6 F, Na shares edges with 1 Pb and 1 Y, and corners with 4 Pb and 4 Y. Through its 6 F, Pb shares edges with 1 Na and 1 Y, and corners with 4 Na and 4 Y. Through its 6 F, Y shares edges with 1 Na and 1 Pb, and corners with 4 Na and 4 Pb.", "No moments survive from a start with parallel spins.", "The band gap is direct, at R."]}, "run_times": {"relaxation_and_ground_state": ["The learned potential PET-MAD, first guess at the structure, which DFT may not use (18 atoms): 24 s on 4 vCPUs (AMD EPYC).", "r²SCAN single point, 3 runs (18 atoms): from 14 s (18 k-points) to 23 s (36 k-points, spin-polarised) on 4 vCPUs (Intel Xeon), summing to 58 s.", "r²SCAN relaxation (18 atoms, 36 k-points, 5 steps): 24 s on 4 vCPUs (Intel Xeon).", "r²SCAN single point with band energies (18 atoms, 36 k-points, bands at 43 k-points): 9 s on 16 vCPUs (Intel Xeon).", "r²SCAN single point with band energies, 2 runs (18 atoms, 36 k-points): 17 s (bands at 8 k-points) and 20 s (bands at 14 k-points) on 4 vCPUs (Intel Xeon).", "r²SCAN+SOC single point with band energies, 2 runs (18 atoms, 18 k-points): 6 s (bands at 8 k-points) and 22 s (with a search for the band edges over many further k-points) on 16 vCPUs.", "Together these used 19 vCPU-minutes."]}}